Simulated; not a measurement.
{"formula": "LiNd2FeO6", "space_group": "R-3", "property": "effective masses", "method": {"name": "r²SCAN+U without spin–orbit coupling or phonons, as the bare bands' conductivity masses, averaged over each edge's carriers at 300 K", "program": "Our DFT code and BoltzTraP2 26.3.1", "known_error": "We have no test on magnets, whose masses depend strongly on the functional and the U."}, "notes": ["A carrier's mass is the harmonic mean over directions.", "The distance to the next band is the least at one k-point, among the states within 0.1 eV of the edge.", "The masses are averaged over magnetic domains.", "Real 4f levels, which are left out, can lie within the gap, and then take the place of a band edge.", "The moments are held in their order, which a real crystal may have lost at 300 K. Another order, even of nearly the same energy, can halve or double a heavy mass.", "These masses can depend strongly on the U, and with the same U two codes differed by a quarter in one of our tests. Real carriers in such a crystal may hop as small polarons, which are left out.", "The remaining notes are on the crystal's structure and ground state.", "Nd is calculated as trivalent, with its 4f electrons held in the core, so their moment and levels are left out. Its PAW file is pslibrary's, regenerated with an added f projector that was set by agreement with VASP.", "In our tests on oxides, the gap in r²SCAN with a U missed measured ones by 0.5 eV on average, and was about as often too wide as too narrow.", "r²SCAN+U can choose the wrong magnetic order, or give one to a crystal that really has none."], "structure": {"cell": {"a": 5.435, "c": 12.822}, "sites": [["Li", "3a", 0, 0, 0], ["Nd", "6c", 0, 0, 0.2499], ["Fe", "3b", 0, 0, 0.5], ["O", "18f", 0.0184, 0.4476, 0.2482]], "relaxed_in": "r²SCAN+U (U = 2.5 eV on Fe)", "starting_structure": "a guess, made by putting other elements into another crystal's structure, and relaxing or resizing it with learned potentials"}, "values": {"electron_mass_mₑ": 3.0, "electron_masses_by_direction_mₑ": {"in the ab plane": 4.0, "along c": 2.0}, "electron_density_of_states_mass_mₑ": 3.3, "effective_density_of_conduction_states_at_300_K_per_cm3": 1.5e+20, "distance_to_the_next_conduction_band_of_its_spin_eV": 0.16, "hole_mass_mₑ": 1.8, "hole_masses_by_direction_mₑ": {"in the ab plane": 4.0, "along c": 0.89}, "hole_density_of_states_mass_mₑ": 2.4, "effective_density_of_valence_states_at_300_K_per_cm3": 9.5e+19, "distance_to_the_next_valence_band_of_its_spin_eV": 0.15}, "ground_state": {"method": "r²SCAN+U", "program": "our DFT code", "energy_above_hull_meV_per_atom": 0, "magnetic_order_without_4f_moments": "antiferromagnetic"}, "notes_on_the_results": {"notes": ["The magnetic cell is twice as large as the crystal's primitive cell. That folds the bands, so the next band can be the same one, brought from another wavevector."]}, "run_times": {"this_property": ["Our DFT code, r²SCAN+U single point with band energies, 5 runs (20 atoms, 216 k-points, spin-polarised): from 31 s (bands at 320 k-points) to 1.7 min (bands at 296 k-points) on 16 vCPUs, summing to 5.1 min.", "BoltzTraP2, band interpolation and Boltzmann transport (20 atoms, 20 bands, 645 irreducible k-points): 25 s on 4 vCPUs (Intel Xeon).", "Together these used 84 vCPU-minutes."]}}